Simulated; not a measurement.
{"formula": "Sr3NiIn3Ge2", "space_group": "P-62m", "property": "electric field gradients and quadrupole couplings", "method": {"name": "r²SCAN", "program": "our DFT code", "known_error": "In our tests on 74 crystals, 83 quadrupole couplings of various elements lay typically 10% from the measured ones, and within 25% four times in five, though small ones can be far off."}, "notes": ["The gradients are for atoms at rest. Vzz is the tensor's principal value of largest size. A coupling is the size of eQVzz/h, for the isotope's tabulated quadrupole moment Q (Stone, IAEA, INDC(NDS)-0833, 2021).", "Spin–orbit coupling is left out, which can move the gradients at and beside In. In our tests it moved some heavy elements' by next to nothing, and Bi's in Bi₂Se₃ by over half.", "The gradient at Ni is less sure than the known error says. In our repeats of gradients over 0.3 × 10²¹ V/m² that passed our other checks, our DFT code's and VASP's sizes differed by over a quarter at 17 of 48 sites of Ni and 12 of 44 of Ir, against 4% of all others."], "caution": "Some of these results are doubtful; see the notes after them.", "values": {"sites": {"Sr": {"Vzz_1e21_V_per_m2": -2.07, "asymmetry": 0.87, "isotope": "87Sr", "quadrupole_coupling_size_MHz": 15.3, "highest_NQR_line_MHz": 2.38}, "Ni": {"Vzz_1e21_V_per_m2": 3.47, "asymmetry": 0.0, "isotope": "61Ni", "quadrupole_coupling_size_MHz": 13.6, "highest_NQR_line_MHz": 6.79}, "In": {"Vzz_1e21_V_per_m2": -10.0, "asymmetry": 0.12, "Vzz_axis": "along c", "isotope": "115In", "quadrupole_coupling_size_MHz": 187, "highest_NQR_line_MHz": 31.2}, "Ge": {"Vzz_1e21_V_per_m2": -17.8, "asymmetry": 0.0, "isotope": "73Ge", "quadrupole_coupling_size_MHz": 84.6, "highest_NQR_line_MHz": 14.1}}}, "structure": {"cell": {"a": 7.535, "c": 4.577}, "sites": [["Sr", "3f", 0.4128, 0, 0], ["Ni", "1a", 0, 0, 0], ["In", "3g", 0.7652, 0, 0.5], ["Ge", "2d", "1/3", "2/3", 0.5]], "relaxed_in": "r²SCAN", "starting_structure": "a guess, made by putting other elements into a known structure and scaling its cell"}, "ground_state": {"method": "r²SCAN", "program": "our DFT code", "energy_above_hull_meV_per_atom": 103, "magnetic_order": "none"}, "notes_on_the_results": {"notes": ["By Löwdin's projections, In's p orbital along the axis of Vzz holds 0.85 electrons, and the two across it 0.63 each on average. These counts move charge from anions to cations, so they compare only between sites with like neighbours, and to about 0.03 electron. In our tests such counts followed large changes of a gradient, but not always those of about 10%.", "At Sr, Ni and Ge, a coarser mesh of k-points may change the gradient by up to a quarter, or by 0.04 × 10²¹ V/m² where it is small.", "Where the asymmetry is near 1, Vzz's sign and axis say little."]}, "run_times": {"this_property": ["Our DFT code, r²SCAN single point with electric field gradients (9 atoms, 2,178 k-points): 26 s on 16 vCPUs (AMD EPYC).", "Our DFT code, r²SCAN single point with electric field gradients (9 atoms, 1,134 k-points): 48 s on 4 vCPUs (AMD EPYC).", "Our DFT code, r²SCAN single point (9 atoms, 539 k-points): 42 s on 4 vCPUs (AMD EPYC).", "Together these used 13 vCPU-minutes."]}}